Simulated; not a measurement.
{"formula": "CaIn2S4", "space_group": "Cmcm", "property": "orbital make-up of the electronic states", "method": {"name": "r²SCAN, with Löwdin's projections of the states", "program": "our DFT code", "known_error": "In our tests on 61 crystals, our DFT code and VASP agreed within 0.05 eV on a centre and 1 point on a share nine times in ten, but another choice of orbitals often changes a share by 10 to 60% of itself, and typically moves a centre by 0.1 eV, or by 0.3 for an early metal's d and 0.7 for a metal's p."}, "notes": ["Our DFT code projects the states on free atoms' orbitals, made orthogonal by Löwdin's method, and our own script averages over energy, so counts and shares are approximate.", "A shell's centre is the mean energy of the middle 80% of its filled states, over all its element's atoms, and its marks are the means around their 10% and 90% points. Its count includes its share of the bonds, so a formally empty shell has one too.", "Energies are from the valence-band top, and states are counted down to −17 eV. A shell may have gaps between its marks, so its centre is a mean and needn't be a level. Weight in a distant band can pull a mark far out, and the centre too.", "The shares of the highest filled and the lowest empty state are means over any states that are degenerate with them. Those within 0.3 eV can differ, since a flatter band nearby can outweigh that state.", "The rest of the states lies in shells that aren't named, such as most elements' outer s, or in no orbital, as between the atoms. Most metals' empty p shells aren't projected on, so their neighbours' counts and shares take in part of that weight.", "The empty d shell of Ca is projected on for the shares, and not for the counts.", "The d shell of Ca is wide enough to take in part of the neighbours' states, so its weight in the filled states can be too high.", "These states are calculated without spin–orbit coupling, which would split In 5p.", "The remaining notes are on the crystal's structure and ground state.", "The gap in r²SCAN is typically 20 to 30% too narrow, by our tests."], "values": {"filled_shells": {"In 5s": {"electrons_per_atom": 0.9, "centre_eV": -5.82, "lower_mark_eV": -12.4, "upper_mark_eV": -3.3}, "In 5p": {"electrons_per_atom": 1.5, "centre_eV": null, "lower_mark_eV": null, "upper_mark_eV": -1.6}, "S 3p": {"electrons_per_atom": 4.9, "centre_eV": -1.86, "lower_mark_eV": -4.5, "upper_mark_eV": -0.4}}, "shares_within_0.3_eV_of_the_valence_band_top_percent": {"S 3p": 94, "Ca 3d": 3, "In 5p": 1, "In 5s": 1, "the rest": 2}, "shares_within_0.3_eV_of_the_conduction_band_bottom_percent": {"In 5s": 50, "S 3p": 27, "In 5p": 10, "Ca 3d": 2, "the rest": 10}, "shares_of_the_highest_filled_state_percent": {"S 3p": 95, "Ca 3d": 2, "In 5p": 1, "the rest": 2}, "shares_of_the_lowest_empty_state_percent": {"In 5s": 52, "S 3p": 24, "In 5p": 10, "Ca 3d": 2, "the rest": 12}}, "structure": {"cell": {"a": 3.851, "b": 12.667, "c": 12.472}, "sites": [["Ca", "4c", 0, 0.1068, 0.25], ["In", "8f", 0, 0.3623, 0.069], ["S", "4a", 0, 0, 0], ["S", "4c", 0, 0.4503, 0.25], ["S", "8f", 0, 0.2773, 0.6156]], "relaxed_in": "r²SCAN", "starting_structure": "a calculated one from the Alexandria database"}, "ground_state": {"method": "r²SCAN", "program": "our DFT code", "energy_above_hull_meV_per_atom": 27, "magnetic_order": "none"}, "notes_on_the_results": {"notes": ["Part of In 5p lies far down, among the s bands, which pull its lower mark down to −12.3 eV, and can pull its centre too, which comes out at −5.94 eV, so neither is given as a value."]}, "run_times": {"this_property": ["Our DFT code, r²SCAN single point with density of states, 2 runs (14 atoms, 147 k-points, 1,125-point k-mesh for the density of states): 31 s each on 16 vCPUs (AMD EPYC).", "Of these, the runs added for the analysis of the shells (methods run: r²SCAN) used 8.3 vCPU-minutes.", "Of these, the runs added for the analysis of the band edges (methods run: r²SCAN) used 8.3 vCPU-minutes.", "A calculation may also rest on runs that weren't added for it."]}}